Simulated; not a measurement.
{"material": "amorphous SiO₂/largely crystalline HfO₂ with an oxide layer of 50% Ce and 50% Gd", "family": "dipole layers between amorphous silica and largely crystalline hafnia", "design": {"dopant": "Ce", "codopant": "Gd", "share": 50}, "added_cations_1e14_per_cm2": {"Ce": 3.63, "Gd": 3.63}, "method": "Learned potentials made this structure. NEP89 quenched the two films, and PET-MAD relaxed them, and then, with every mass set to 25 u, melted the middle of the stack at 5000 K, held it at 3200 K for 4.5 ps, cooled it to 1400 K in 9 ps and then to 100 K, and relaxed it. r²SCAN in VASP at 420 eV (PAW, Γ point, dipole correction) then relaxed it for up to 12 steps, towards 0.12 eV/Å. Atoms tagged 0 stayed where the potentials put them, and those tagged 2 moved as one body. A threshold shift is the vacuum step of a blank, which is the same stack with a layer of HfO₂, less this stack's. The learned potential is poor for open 4f shells, so it melted Y in place of Gd, and only the DFT relaxation tells the two apart. There Gd is trivalent, with its 4f electrons held in the core, so their levels are left out of the gap. Our DFT code has no PAW file of Eu, Gd or Yb with 4f in the core, so VASP calculated these cells. The undoped ones are our DFT code's.", "check_against_measurements": "This method missed its check: for six elements, differences between mean shifts were 0.32 V off, where 0.25 was allowed and predicting no change gives 0.44. That supports a large change's direction, and not its size. The other quantities are unchecked. No measured shift was compared for Ce. Measured with Gd alone, in other stacks: about −0.35 V from a cap of unknown dose, though +0.11 V without the gate's silicon overlayer (Caraveo-Frescas et al., Applied Physics Letters, 2012).", "limits": "There is no silicon channel, gate metal or fixed charge, and the layer was put at the interface by hand. The potentials have no explicit long-range electrostatics. PET-MAD's energies favour large dipoles more than r²SCAN's do, so it probably exaggerates differences between layers. The slab's free faces can set its gap. The melt's height is fixed by an assumed volume for each oxide, which the added thickness mostly repeats.", "note": "This is one small glass. Its step scatters from glass to glass by 0.6 to 1.2 V, depending on the layer, so only the mean of many is a prediction. A state's shares are of its weight inside VASP's PAW spheres, and another division would give other shares.", "zero_of_the_shifts": "The blank only adds HfO₂ to HfO₂, which should shift nothing, yet its vacuum step lies 0.26 ± 0.05 V from that of the stack with no layer, for an unknown cause. So the zero of these shifts is unsure by about that much, and those from the blank were mostly more negative than the measured ones.", "threshold_shift_of_all_cells_V": {"mean": -0.372, "standard_error": 0.061, "cells": 125, "mean_from_the_stack_with_no_layer": -0.116}, "r2SCAN": {"vacuum_step_hafnia_less_silica_eV": -1.535, "slab_gap_eV": 0.269, "highest_filled_state_shares": {"O": 0.97, "Si": 0.01, "Hf": 0.0, "Ce": 0.0, "Gd": 0.02}, "lowest_empty_state_shares": {"O": 0.02, "Si": 0.0, "Hf": 0.0, "Ce": 0.98, "Gd": 0.0}, "threshold_shift_V": 0.619, "largest_force_left_eV_per_angstrom": 0.312, "dopants": {"Ce": {"effective_coordination_number": 5.12, "oxygen_bond_angstrom": 2.256, "share_of_its_oxygens_on_Si": 0.42, "share_of_its_oxygens_on_Hf": 0.62}, "Gd": {"effective_coordination_number": 4.52, "oxygen_bond_angstrom": 2.265, "share_of_its_oxygens_on_Si": 0.9, "share_of_its_oxygens_on_Hf": 0.14}}, "Si_O_Si_bridges": 37, "oxygens_on_one_Si": 22, "O_O_bonds": 0}, "structure_from_the_learned_potentials": {"cell_angstrom": [10.5, 10.5, 30.0], "elements": "O O O O O O O O O O Si O O Si O Si O Si Si Si O O Si O Si Si O O O O O O O O O Si Si Si Si O O O O Si Si Si Si O O O O O O Si O Si Si Si O Si Si O O O Si O O O O O O O O O Hf O O Hf O O O O Hf Hf O Hf Hf O O O O O O O Hf Hf Hf O O O Hf O O O O Hf O O O O O Hf Hf O O O O Hf O O O Hf Hf O O Hf Hf O O O Hf O Hf O O Hf Hf O Hf O Hf O O O O O Ce Gd Gd O Gd O O O Ce Ce O O Gd Ce O O O O O O", "tags": "1111110101100110011011001100011111101000000011001010110101000101010000002122121222221111211211111221122111122212122222112121221122222111112122111111111111111111111111", "positions_angstrom": [[4.269, 1.035, 14.159], [5.526, 8.416, 13.042], [9.003, 5.381, 11.832], [0.1, 10.236, 11.178], [10.299, 7.364, 11.128], [4.014, 5.77, 14.705], [4.453, 9.65, 7.152], [6.947, 1.413, 17.311], [8.537, 1.467, 6.704], [2.045, 8.664, 11.284], [2.992, 1.477, 15.173], [7.376, 3.233, 5.391], [0.946, 4.693, 7.392], [8.184, 0.182, 12.837], [5.349, 0.19, 10.928], [6.876, 3.673, 9.314], [5.668, 2.308, 6.916], [5.873, 1.014, 14.718], [1.039, 3.274, 10.791], [7.638, 4.477, 6.432], [0.732, 4.855, 10.741], [6.98, 2.134, 9.777], [7.037, 1.801, 6.176], [3.736, 7.984, 9.211], [0.312, 9.971, 17.4], [0.595, 8.758, 10.672], [4.227, 7.091, 6.804], [0.634, 2.072, 6.984], [2.06, 8.692, 7.286], [8.591, 3.487, 16.914], [6.069, 2.579, 15.109], [4.874, 6.177, 11.302], [9.556, 5.886, 16.006], [10.174, 2.369, 11.099], [2.651, 2.963, 14.652], [10.15, 5.696, 7.416], [6.985, 7.914, 12.6], [1.544, 3.213, 7.722], [5.978, 0.838, 9.563], [6.539, 0.26, 5.799], [0.088, 8.867, 9.118], [5.784, 6.479, 8.781], [7.687, 3.846, 7.93], [4.573, 2.698, 8.041], [1.674, 9.34, 14.797], [6.116, 6.256, 10.328], [0.469, 8.68, 7.536], [9.09, 5.178, 6.291], [7.063, 4.856, 10.402], [5.279, 3.87, 8.956], [0.465, 8.585, 14.101], [10.352, 9.984, 6.76], [5.625, 3.29, 12.279], [9.675, 0.885, 10.515], [9.738, 0.863, 8.891], [9.458, 4.273, 15.794], [5.798, 6.813, 7.174], [9.927, 5.834, 10.581], [4.536, 1.378, 8.997], [9.944, 0.983, 7.29], [3.575, 8.362, 7.622], [5.864, 10.253, 15.719], [6.461, 5.6, 6.345], [2.076, 2.725, 11.901], [6.073, 9.755, 7.015], [3.143, 8.722, 14.565], [9.519, 5.755, 8.909], [6.605, 8.215, 6.863], [3.15, 3.108, 7.381], [6.627, 10.364, 8.431], [1.504, 2.949, 9.309], [10.481, 7.232, 7.019], [4.635, 1.154, 22.792], [4.248, 7.181, 17.296], [1.133, 7.875, 24.182], [1.13, 9.129, 22.599], [9.917, 10.402, 21.009], [6.382, 5.291, 23.081], [4.534, 2.249, 19.401], [1.135, 6.404, 22.794], [6.381, 3.916, 24.552], [8.129, 9.131, 22.599], [9.882, 5.292, 23.082], [4.634, 2.624, 24.183], [9.729, 7.988, 20.196], [8.744, 1.892, 18.241], [6.049, 6.704, 18.311], [10.051, 0.857, 17.083], [8.132, 6.406, 22.791], [6.385, 10.235, 21.06], [2.889, 4.864, 20.838], [1.136, 3.878, 22.602], [4.702, 10.09, 18.636], [1.206, 10.297, 18.765], [2.91, 6.246, 18.587], [0.963, 9.137, 20.441], [2.2, 4.967, 15.162], [2.884, 1.476, 24.609], [2.882, 3.917, 24.56], [7.131, 3.159, 19.177], [3.077, 0.999, 18.819], [9.878, 1.477, 24.609], [2.884, 6.727, 24.609], [6.682, 8.39, 19.407], [8.147, 0.011, 18.884], [8.152, 4.419, 20.339], [9.639, 2.953, 19.756], [6.382, 9.167, 24.557], [8.133, 1.159, 22.783], [4.633, 6.406, 22.79], [6.342, 5.355, 16.721], [9.88, 0.041, 23.082], [4.639, 3.928, 20.416], [6.381, 6.725, 24.608], [9.882, 6.727, 24.608], [4.638, 9.13, 22.597], [4.63, 3.879, 22.601], [2.882, 0.041, 23.082], [2.957, 10.094, 20.742], [3.224, 1.382, 16.766], [1.132, 1.154, 22.799], [4.808, 9.082, 20.43], [4.634, 7.875, 24.181], [9.856, 8.665, 17.559], [2.883, 9.168, 24.55], [8.132, 2.625, 24.178], [6.49, 9.938, 17.684], [1.024, 5.473, 13.753], [8.132, 3.883, 22.596], [6.387, 1.474, 24.606], [8.132, 7.876, 24.183], [9.881, 3.919, 24.553], [6.385, 0.039, 23.081], [4.634, 4.92, 18.664], [1.474, 9.493, 16.396], [0.952, 3.84, 20.398], [8.22, 9.322, 20.48], [1.958, 6.06, 16.784], [1.132, 2.627, 24.186], [1.098, 5.061, 18.863], [2.883, 5.289, 23.086], [9.877, 9.168, 24.554], [9.925, 5.176, 21.021], [6.293, 5.015, 20.986], [8.154, 9.028, 12.896], [8.252, 0.58, 11.236], [7.087, 4.445, 13.002], [4.088, 8.29, 11.238], [9.868, 6.784, 13.727], [0.439, 3.592, 15.687], [4.188, 1.833, 12.013], [1.778, 0.558, 14.473], [1.931, 2.267, 19.77], [8.875, 3.959, 14.262], [4.878, 7.576, 15.241], [10.092, 6.672, 18.266], [7.384, 6.653, 13.576], [8.031, 5.909, 18.96], [0.346, 2.402, 13.794], [6.057, 3.416, 17.185], [6.617, 8.066, 16.886], [6.744, 0.73, 13.381], [1.652, 7.63, 19.299], [9.364, 0.9, 13.63], [4.436, 7.25, 19.816], [7.016, 7.498, 10.986]]}, "structure_after_r2SCAN": {"cell_angstrom": [10.5, 10.5, 30.0], "elements": "O O O O O O O O O O Si O O Si O Si O Si Si Si O O Si O Si Si O O O O O O O O O Si Si Si Si O O O O Si Si Si Si O O O O O O Si O Si Si Si O Si Si O O O Si O O O O O O O O O Hf O O Hf O O O O Hf Hf O Hf Hf O O O O O O O Hf Hf Hf O O O Hf O O O O Hf O O O O O Hf Hf O O O O Hf O O O Hf Hf O O Hf Hf O O O Hf O Hf O O Hf Hf O Hf O Hf O O O O O Ce Gd Gd O Gd O O O Ce Ce O O Gd Ce O O O O O O", "tags": "1111110101100110011011001100011111101000000011001010110101000101010000002122121222221111211211111221122111122212122222112121221122222111112122111111111111111111111111", "positions_angstrom": [[4.514, 0.687, 13.935], [5.851, 8.471, 12.917], [9.046, 5.393, 11.837], [0.229, 10.297, 11.141], [10.34, 7.371, 11.097], [4.44, 5.532, 14.342], [4.453, 9.65, 7.152], [7.744, 0.88, 16.729], [8.537, 1.467, 6.704], [2.07, 8.675, 11.254], [3.303, 1.257, 14.938], [7.376, 3.233, 5.391], [0.946, 4.693, 7.392], [8.415, -0.034, 12.748], [5.373, 0.209, 10.94], [6.876, 3.673, 9.314], [5.668, 2.308, 6.916], [6.055, 0.652, 14.59], [1.026, 3.32, 10.76], [7.638, 4.477, 6.432], [0.74, 4.891, 10.705], [6.988, 2.129, 9.777], [7.037, 1.801, 6.176], [3.736, 7.984, 9.211], [1.106, 9.518, 17.001], [0.633, 8.773, 10.65], [4.227, 7.091, 6.804], [0.634, 2.072, 6.984], [2.06, 8.692, 7.286], [9.209, 3.09, 16.693], [6.167, 2.215, 15.031], [4.973, 6.25, 11.331], [9.945, 5.613, 15.831], [10.179, 2.381, 11.097], [3.128, 2.746, 14.328], [10.15, 5.696, 7.416], [7.232, 7.816, 12.457], [1.544, 3.213, 7.722], [5.978, 0.838, 9.563], [6.539, 0.26, 5.799], [0.088, 8.867, 9.118], [5.784, 6.479, 8.781], [7.687, 3.846, 7.93], [4.573, 2.698, 8.041], [2.076, 9.129, 14.326], [6.177, 6.239, 10.308], [0.469, 8.68, 7.536], [9.09, 5.178, 6.291], [7.085, 4.828, 10.408], [5.279, 3.87, 8.956], [0.659, 8.562, 13.904], [10.352, 9.984, 6.76], [5.828, 3.248, 12.314], [9.728, 0.885, 10.486], [9.738, 0.863, 8.891], [9.875, 4.014, 15.546], [5.798, 6.813, 7.174], [9.929, 5.86, 10.556], [4.536, 1.378, 8.997], [9.944, 0.983, 7.29], [3.575, 8.362, 7.622], [5.945, 9.894, 15.598], [6.461, 5.6, 6.345], [2.088, 2.768, 11.842], [6.073, 9.755, 7.015], [3.412, 8.456, 13.722], [9.519, 5.755, 8.909], [6.605, 8.215, 6.863], [3.15, 3.108, 7.381], [6.627, 10.364, 8.431], [1.504, 2.949, 9.309], [10.481, 7.232, 7.019], [5.282, 0.628, 22.355], [4.851, 6.729, 16.922], [1.78, 7.349, 23.744], [1.778, 8.603, 22.161], [10.556, 9.9, 20.573], [7.029, 4.765, 22.644], [5.282, 1.886, 18.758], [1.782, 5.878, 22.356], [7.028, 3.39, 24.114], [8.776, 8.605, 22.161], [10.53, 4.766, 22.644], [5.282, 2.098, 23.746], [10.369, 7.504, 19.785], [9.454, 1.354, 17.831], [6.717, 6.258, 17.782], [10.814, 0.395, 16.701], [8.78, 5.88, 22.354], [7.042, 9.734, 20.632], [3.55, 4.475, 20.441], [1.783, 3.352, 22.164], [5.333, 9.693, 18.315], [1.963, 9.849, 18.386], [3.582, 5.796, 18.265], [1.623, 8.68, 20.049], [2.596, 4.772, 14.803], [3.532, 0.95, 24.172], [3.53, 3.391, 24.122], [7.89, 2.441, 18.894], [3.763, 0.579, 18.488], [10.525, 0.951, 24.171], [3.532, 6.201, 24.172], [7.329, 7.927, 18.945], [8.802, -0.475, 18.468], [8.8, 3.857, 19.93], [10.412, 2.446, 19.302], [7.029, 8.641, 24.12], [8.78, 0.633, 22.346], [5.28, 5.88, 22.353], [6.965, 4.901, 16.214], [10.528, -0.485, 22.645], [5.221, 3.435, 20.015], [7.029, 6.199, 24.171], [10.53, 6.201, 24.17], [5.286, 8.604, 22.159], [5.277, 3.353, 22.163], [3.53, -0.485, 22.644], [3.608, 9.595, 20.384], [3.519, 1.116, 16.518], [1.779, 0.628, 22.361], [5.456, 8.595, 20.036], [5.282, 7.349, 23.744], [10.704, 8.187, 17.199], [3.53, 8.642, 24.113], [8.78, 2.099, 23.74], [7.097, 9.511, 17.302], [1.401, 5.558, 13.57], [8.78, 3.357, 22.158], [7.034, 0.948, 24.169], [8.779, 7.35, 23.745], [10.528, 3.393, 24.116], [7.032, -0.487, 22.644], [5.338, 4.499, 18.29], [2.284, 9.109, 15.957], [1.617, 3.34, 20.003], [8.856, 8.831, 20.047], [2.473, 5.78, 16.485], [1.78, 2.101, 23.748], [1.859, 4.525, 18.46], [3.531, 4.763, 22.649], [10.525, 8.642, 24.116], [10.574, 4.666, 20.572], [6.926, 4.404, 20.569], [8.494, 8.814, 12.756], [8.331, 0.461, 11.179], [7.219, 4.41, 13.127], [4.145, 8.378, 11.29], [10.113, 6.723, 13.655], [0.892, 3.438, 15.33], [4.228, 1.916, 11.994], [2.086, 0.372, 14.187], [2.854, 1.825, 19.699], [9.145, 3.717, 14.094], [5.183, 7.416, 14.882], [10.79, 6.175, 17.971], [7.423, 6.588, 13.549], [8.584, 5.334, 18.564], [0.583, 2.081, 13.562], [6.753, 2.955, 16.98], [7.175, 7.716, 16.409], [7.001, 0.43, 13.339], [2.316, 7.126, 19.015], [9.567, 0.67, 13.556], [5.103, 6.791, 19.399], [7.225, 7.403, 10.874]]}, "run_times": ["melt and quench of 2 cells with the learned potential PET-MAD, 64 runs (166 atoms): 2,301 to 6,951 s each on 4 vCPUs (AMD EPYC, Intel Xeon).", "r²SCAN relaxation in VASP, 128 runs (166 atoms): 1,410 to 22,341 s each on 16 vCPUs (AMD EPYC, Intel Xeon).", "HSE06 single point in VASP, 4 runs (166 atoms): 1,555 to 2,785 s each on 16 vCPUs (AMD EPYC, Intel Xeon)."]}